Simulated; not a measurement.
{"formula": "La2Pt3As", "space_group": "Fmmm", "property": "electric field gradients and quadrupole couplings", "method": {"name": "r²SCAN", "program": "dft", "known_error": "In our tests on 74 crystals, 83 quadrupole couplings of various elements lay typically 10% from the measured ones, and within 25% four times in five, though small ones can be far off."}, "notes": ["The gradients are for atoms at rest. Vzz is the tensor's principal value of largest size. A coupling is the size of eQVzz/h, for the isotope's tabulated quadrupole moment Q (Stone, IAEA, INDC(NDS)-0833, 2021). A site's number counts its element's sites in the structure's order.", "Spin–orbit coupling is left out, which can move the gradients at and beside Pt. In our tests it moved some heavy elements' by next to nothing, and Bi's in Bi₂Se₃ by over half."], "caution": "Some of these results are doubtful; see the notes after them.", "structure": {"cell": {"a": 8.076, "b": 8.849, "c": 15.306}, "sites": [["La", "8f", 0.25, 0.25, 0.25], ["La", "8g", 0.2395, 0, 0], ["Pt", "8i", 0, 0, 0.1705], ["Pt", "16m", 0, 0.2434, 0.4148], ["As", "8i", 0, 0, 0.3339]], "relaxed_in": "r²SCAN", "starting_structure": "a calculated one from the Alexandria database"}, "values": {"sites": {"La1": {"Vzz_1e21_V_per_m2": -5.51, "asymmetry": 0.07, "isotope": "139La", "quadrupole_coupling_size_MHz": 27.4, "highest_NQR_line_MHz": 5.88}, "La2": {"Vzz_1e21_V_per_m2": -7.69, "asymmetry": 0.21, "isotope": "139La", "quadrupole_coupling_size_MHz": 38.3, "highest_NQR_line_MHz": 8.17}, "Pt1": {"Vzz_1e21_V_per_m2": null}, "Pt2": {"Vzz_1e21_V_per_m2": null}, "As": {"Vzz_1e21_V_per_m2": -10.8, "asymmetry": 0.02, "Vzz_axis": "along a", "isotope": "75As", "quadrupole_coupling_size_MHz": 81.5, "highest_NQR_line_MHz": 40.8}}}, "ground_state": {"method": "r²SCAN", "program": "dft", "energy_above_hull_meV_per_atom": 59, "magnetic_order": "none"}, "notes_on_the_results": {"notes": ["In 10²¹ V/m², Vzz comes out as +30.8 (asymmetry 0.52) at Pt1 and +30.2 (asymmetry 0.56) at Pt2. That isn't given as a value, since it's what is left of large parts that cancel, on which our codes have disagreed.", "By Löwdin's projections, As's p orbital along the axis of Vzz holds 1.38 electrons, and the two across it 1.20 each on average. These counts move charge from anions to cations, so they compare only between sites with like neighbours, and to about 0.03 electron. In our tests an imbalance of under 0.2 electron followed the gradient poorly.", "At La1 and La2, a coarser mesh of k-points may change the gradient by up to a quarter, or by 0.04 × 10²¹ V/m² where it is small."]}, "run_times": {"this_property": ["r²SCAN single point with electric field gradients, 2 runs (12 atoms): 15 s (360 k-points) and 35 s (720 k-points) on 16 vCPUs (Intel Xeon).", "r²SCAN single point (12 atoms, 360 k-points): 53 s on 16 vCPUs (Intel Xeon).", "Together these used 27 vCPU-minutes."]}}